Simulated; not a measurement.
{"fragment": "N", "formula": "N", "covered_by": "O*, 10 in the cell, or 9.8 a nm²", "face": "Ru(0001)", "about": "Part of a network of reactions for the thermal atomic layer deposition of Ru on itself. The slab was cut from the crystal at rev-vdW-DF2's lattice (a = 2.711, c = 4.276 Å), and is 6.4 Å thick, with its lowest 50% of atoms held. In rev-vdW-DF2's tests of this slab with Cl, CO and an adatom, a finer k-mesh than the energies' moved an energy of adsorption by up to 0.01 eV (0.5%), a wider cell (where the site was the same) by 0.01 eV (0.6%), and more held layers by 0.07 eV (3.3%), where the percentages are of those energies' mean size.", "method": "Plane-wave PAW DFT in our DFT code. rev-vdW-DF2 made the structures and vibrations, from starts that learned potentials proposed, and r²SCAN+rVV10, optB88-vdW and RPBE are single points on those structures. optB88-vdW is close kin to rev-vdW-DF2, so their agreement shows little. RPBE has no dispersion, so it binds large fragments too weakly, to the slab and to each other. A star marks what is adsorbed. Energies are electronic, with no zero-point energy unless they say so. PET-MAD ran with D3 dispersion. The slab is Ru64, with its lowest 32 atoms held, in a cell of 1.02 nm² by 20 Å, with a dipole correction. Its k-mesh is 2×2 shifted for structures and 3×3 shifted for energies, which are extrapolated from a Gaussian smearing of 0.2 eV. Each energy had a search for lower electronic states. rev-vdW-DF2's also tested for a magnet, and the other methods have spin only where it found one. In a bond or a structure the slab's atoms are marked (s) and the layer's (l), and z is from the slab's highest atom under the layer alone. Atoms count as bonded within 1.22 times the sum of their covalent radii plus 0.1 Å, and hollows of different stacking aren't told apart. Wavenumbers are with the slab held still, so by the reduced mass the stretch of a bond to one of its atoms is too low, by up to about half where that atom is much the lighter. The layer is held still too, so the stretch of a heavy atom's bond to one of its light atoms can be several times too low. The layer's copies are spectators, and whatever the equation names is added to them. Every structure has that same count, which stay whole on the slab but are arranged anew, and its energy is taken against the layer alone, as its own search arranged it, which needn't be the lowest way. What is added can squeeze the spectators into the rest of a small cell, which can cost more than on a wide face at this coverage. Only a metal atom that is added, bare or in a complex, may bond to spectators, and not if one of its ligands is their like. Any other bond to one counts as another species, and so as another step. Whether such a layer would form, or last at a process's temperature, isn't tested here.", "the_layer_alone_in_rev-vdW-DF2": {"copies_by_their_bonds": {"O to 3 Ru": 10}}, "known_errors": ["Against 9 binding energies of H, O and small molecules on Ru, Rh and Ir, derived from measurements, the mean absolute error was 0.33 eV (29% of the mean size) in rev-vdW-DF2, 0.49 (43%) in r²SCAN+rVV10, 0.33 (29%) in optB88-vdW and 0.29 (25%) in RPBE. In rev-vdW-DF2, all of them were too strong. RPBE's error is mostly that of NH₃ and two alkanes, which it binds too weakly or not at all. In rev-vdW-DF2, 7 differences between them of over 0.2 eV (0.61 on average) were 25% off, and 100% had the right sign. So rev-vdW-DF2 missed our pass mark (0.2 eV and 25%, with differences under 50% off and 85% right in sign). Trends between faces are barely tested. No measured case had a halogen, a precursor or a large ligand, or was on Mo or a compound.", "That check is of clean faces. Among spectators only two values were checked, water's binding among O on Ru and CO's barrier to burning among O on Rh (with 0.44 of a layer, against the measured 0.5), and the mean absolute error was 0.18 eV (20% of the mean size) in rev-vdW-DF2, 0.33 (37%) in r²SCAN+rVV10, 0.18 (21%) in optB88-vdW and 0.27 (30%) in RPBE. These are too few for a pass.", "A lower arrangement may exist. A fragment that is no step's reactant has seldom had such a start.", "Of 161 random states and tops on covered faces, a search twice as long from another seed found one lower by over 0.1 eV for 29 (18%), by 1.12 eV at most, and only a higher one for 25. It found one for 1 of the 2 that had none.", "In 14 random cases with no spin in the narrower cells, VASP's r²SCAN+rVV10 gave the saddles' heights over their two ends within 0.008 eV of this program's on average (1.0% of their mean size), and 0.04 eV at worst."], "search": "The learned potential PET-MAD relaxed 72 starts, and then 32 changes to the lowest. Some were set aside, as it bonded to a spectator (5 starts); a spectator rose out of contact with the slab (4 starts). Another learned potential relaxed the lowest again. DFT relaxed 4 of the proposed structures.", "reaction": "NH3(g) → N* + 1.5 H2(g)", "its_energy_eV": {"covered": {"rev-vdW-DF2": 0.91, "r²SCAN+rVV10": 0.98, "optB88-vdW": 0.94, "RPBE": 1.35, "range": "0.44 eV, 42% of their mean size (0.07 eV without RPBE)", "signs": "agree"}, "clean": {"rev-vdW-DF2": -0.37, "r²SCAN+rVV10": -0.38, "optB88-vdW": -0.38, "RPBE": 0.05}}, "rise_from_the_clean_face_eV": {"rev-vdW-DF2": 1.28, "r²SCAN+rVV10": 1.36, "optB88-vdW": 1.31, "RPBE": 1.29, "range": "0.08 eV, 6% of their mean size (0.08 eV without RPBE)", "signs": "agree"}, "in_rev-vdW-DF2": {"bonded": "N to 3 Ru", "bonded_on_the_clean_face": "N to 3 Ru", "bonds_to_the_slab_Å": {"N1–Ru(s)": [1.88, 1.94, 1.97]}, "bader_charge_e": -0.74, "work_function_eV": {"the_layer_alone": 6.38, "with_it": 6.52}, "wavenumbers_cm-1": "497 529 583", "to_the_nearest_spectators_Å": ["N1–O(l) 2.66", "N1–O(l) 2.76", "N1–O(l) 2.86"], "structure_Å": "N1 0.00 0.00 1.04; Ru(s) -1.48 -0.75 -0.02; Ru(s) 1.27 -0.78 -0.11; Ru(s) -0.08 1.59 -0.07; O(l) 1.23 2.35 1.21; O(l) -1.45 -2.35 1.17; O(l) -2.86 0.10 1.18"}, "run_times": ["a search for a fragment's layers with the learned potential PET-MAD (82 atoms): 707 s on 16 vCPUs (AMD EPYC).", "anneals by molecular dynamics, and relaxations with a learned potential, and not DFT (74 atoms): 107 s on one shared H100.", "relaxations with a learned potential, and not DFT, 2 runs (74 to 75 atoms): 1 to 2 s each on one shared H100.", "rev-vdW-DF2 relaxation of a slab in our DFT code, 8 runs (74 to 75 atoms): 36 to 112 s each on 16 vCPUs (AMD EPYC, Intel Xeon).", "rev-vdW-DF2 single point on a slab in our DFT code, with a search for lower electronic states, 4 runs (74 to 75 atoms): 21 to 251 s each on 16 vCPUs (AMD EPYC).", "a search for a fragment's poses with the learned potential PET-MAD (65 atoms): 30 s on 16 vCPUs (AMD EPYC).", "a search for a fragment's poses among spectators with the learned potential PET-MAD (75 atoms): 141 s on 16 vCPUs (AMD EPYC).", "r²SCAN+rVV10 single point on a slab in our DFT code, with a search for lower electronic states, 2 runs (74 to 75 atoms): 97 to 122 s each on 16 vCPUs (AMD EPYC).", "optB88-vdW single point on a slab in our DFT code, with a search for lower electronic states, 2 runs (74 to 75 atoms): 39 to 83 s each on 16 vCPUs (AMD EPYC, Intel Xeon).", "RPBE single point on a slab in our DFT code, with a search for lower electronic states, 2 runs (74 to 75 atoms): 25 to 27 s each on 16 vCPUs (AMD EPYC).", "rev-vdW-DF2 force constants of an adsorbate by finite differences in our DFT code (75 atoms): 122 s on 16 vCPUs (Intel Xeon)."]}